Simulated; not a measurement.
{"formula": "AgIn3P2Te2", "space_group": "P-4m2", "property": "point defect", "of": {"defect": "F on Te's site"}, "method": {"name": "r²SCAN+rVV10 supercell at one k-point, searched from several starting structures in PBEsol, corrected for its size, and set against HSE06's band edges", "program": "VASP 6.6.1, with our DFT code for the band edges and the permittivity, and pydefect 0.10.1 for the correction", "known_error": "Twenty donors' levels were 0.15 eV from measured ones on average, but the seven deeper than 0.1 eV were 0.4 off and the worst 1.4; formation energies were 0.5 eV off for Schottky and Frenkel pairs, nearly all in halides, and a like calculation of neutral oxygen vacancies was 0.8 eV off."}, "notes": ["F₂ is taken as no richer than at 1000 K and 1 bar, and all else is at 0 K.", "The remaining notes are on the crystal's structure and ground state.", "The ground state's two gaps alone don't show whether spin–orbit coupling has inverted the bands.", "r²SCAN+rVV10 puts Cu's and Ag's filled d levels too high, so such a compound's gap is typically 0.6 to 1.1 eV too narrow, and can close.", "With spin–orbit coupling a gap in r²SCAN+rVV10 is usually too narrow, unless the bands are inverted, so it needn't be nearer the real one than the gap without."], "caution": "Some of these results are doubtful; see the notes after them.", "values": {"host_band_gap_eV": 0.72, "stable_charges": [1, -1], "further_charges_may_be_stable": true, "transition_levels": [{"charges": "+1/-1", "above_valence_band_eV": 0.67, "below_conduction_band_eV": 0.06}], "formation_energy_with_fermi_level_at_valence_band_top_eV": {"+1": 0.65, "-1": 1.98}, "formation_energy_with_fermi_level_in_mid_gap_eV": 1.01, "growth_for_these_energies": {"favours_the_defect": "most", "chemical_potentials_from_elements_at_0_K_eV": {"F": -3.62, "Te": -0.42}, "in_equilibrium_with": ["the phases into which the crystal would decompose, in its place", "elemental Ag", "solid AgInTe₂ from the Materials Project", "solid InF₃ from the Materials Project", "solid InTe (structure by analogy)"]}}, "structure": {"cell": {"a": 4.301, "c": 12.629}, "sites": [["Ag", "1a", 0, 0, 0], ["In", "1d", 0, 0, 0.5], ["In", "2f", 0.5, 0.5, 0.2755], ["P", "2g", 0, 0.5, 0.3877], ["Te", "2g", 0, 0.5, 0.8642]], "relaxed_in": "r²SCAN+rVV10", "starting_structure": "a calculated one, made by putting other elements into a structure from the Materials Project or the Crystallography Open Database and relaxing it with the learned potential PET-OMat"}, "ground_state": {"method": "r²SCAN+rVV10", "program": "our DFT code", "energy_above_hull_meV_per_atom": 25, "magnetic_order": "none"}, "notes_on_the_results": {"notes": ["Charges from +1 to −3 were calculated, in a supercell of 48 atoms whose images lie 9.6 Å apart. There, at one mean-value k-point, away from Γ, VASP relaxed 16 defect structures with PBEsol, and then, with r²SCAN+rVV10, the best at each charge that the defect held. A relaxation stops, often at its first step in the second functional, once it is predicted to gain under 4 meV more in the first or 8 meV in the second, and that gain is counted. One that runs out of steps may have up to 50 meV left. The size correction (after Kumagai and Oba) uses a static permittivity of 11.1 to 11.6 by axis, from our DFT code's perturbation theory with r²SCAN. That functional gives this crystal a direct gap of only 0.35 eV, so the permittivity is a rough one, from a coarse k-mesh that avoids the points of high symmetry.", "Aligned by the mean electrostatic potential, HSE06's valence-band top lies 0.27 eV below r²SCAN+rVV10's, and its conduction-band bottom 0.14 eV above r²SCAN+rVV10's, whose gap is 0.32 eV with the supercell's settings. These values leave out spin–orbit coupling, which narrows the ground state's gap by 0.12 eV. Unless it is said below, a deep level stays put while those edges move, so its depth changes by that edge's shift.", "The level (+1/−1) takes more than one electron at once, but there the charge 0 lies 0.05 eV higher by a hydrogen-like estimate, so near that a negative U isn't shown.", "At a charge of +1, it has 2 In at 2.17 Å, where Te had 2 Ag at 2.75 Å and 2 In at 2.78 Å (of which 2 Ag are now 4.31 to 4.34 Å away), and lies 1.3 Å off the site. At a charge of −1, it has 1 In at 2.23 Å and 2 Ag at 2.44 Å, where Te had 2 Ag at 2.75 Å and 2 In at 2.78 Å (of which 1 In is now 3.28 Å away), and lies 0.9 Å off the site, and 2 In atoms have moved 0.6 to 0.8 Å towards the defect's site.", "These energies put the crystal 25 meV per atom above its competing phases of other formulas, which is within the functional's error, so it is taken as level with them, which narrows the chemical potentials' range or fixes them.", "With the Fermi level at the valence-band top, the formation energy is 3.87 eV at a charge of −2 and 5.82 eV at −3. By these runs those charges are never stable, and in a larger cell the defect may not keep them.", "The level (+1/−1) lies so near the conduction-band bottom that the charge −1 may not be stable. Only the nearest neighbours are listed, so longer bonds may be left out."]}, "run_times": {"this_property": ["Our DFT code, r²SCAN single point, 2 runs (8 atoms): 6 s (36 k-points) and 9 s (144 k-points) on 4 vCPUs (AMD EPYC 9R45).", "Our DFT code, r²SCAN single point with band energies, 4 runs (8 atoms): from 10 s (100 k-points, bands at 3 k-points) to 29 s (100 k-points, bands at 78 k-points) on 4 vCPUs (Intel Xeon), summing to 65 s.", "Our DFT code, HSE06 single point with band energies (8 atoms, 147 k-points, bands at 4 k-points): 2.3 min on 16 vCPUs (AMD EPYC).", "Our DFT code, HSE06 single point (8 atoms, 147 k-points): 84 s on 16 vCPUs (Intel Xeon).", "Our DFT code, r²SCAN DFPT permittivity and Born charges with their ground state (8 atoms, 36 k-points): 3.2 min on 4 vCPUs (Intel Xeon 6975P-C).", "Our DFT code, r²SCAN DFPT Γ-point phonons with their ground state (8 atoms, 36 k-points): 26 min on 4 vCPUs (Intel Xeon Platinum 8375C).", "pydefect, finite-size charge corrections, 20 runs: 2 s each on 4 vCPUs, summing to 40 s.", "Its runs, timed or not, include those on the perfect crystal, and any on an element, but not those behind its hull of competing phases."]}}